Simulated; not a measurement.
{"formula": "Y3RhSn2", "space_group": "Pnma", "property": "electric field gradients and quadrupole couplings", "method": {"name": "r²SCAN", "program": "dft", "known_error": "In our tests on 74 crystals, none a known magnet or with a U, 83 quadrupole couplings lay typically 10% from the measured ones, but small ones can be far off, and in four salts with nearly degenerate d orbitals Fe's Mössbauer splittings were mostly 1.6 to 3 times too large."}, "notes": ["The gradients are for atoms at rest. Vzz is the tensor's principal value of largest size. A site's number counts its element's sites in the structure's order.", "Spin–orbit coupling is left out, which can move the gradients at and beside Sn. In our tests it moved some heavy elements' by next to nothing, and Bi's in Bi₂Se₃ by over half.", "The gradients are those of the magnetic state, whose order, uneven filling of the orbitals or slight distortion can give a site a gradient or an asymmetry that the structure's symmetry forbids. Where it makes a site's atoms differ, the largest is given."], "caution": "The crystal's structure or ground state is in some doubt; see the notes after the results.", "values": {"sites": {"Y1": {"Vzz_1e21_V_per_m2": -3.25, "asymmetry": 0.5}, "Y2": {"Vzz_1e21_V_per_m2": -6.3, "asymmetry": 0.58}, "Y3": {"Vzz_1e21_V_per_m2": 4.44, "asymmetry": 0.05}, "Rh": {"Vzz_1e21_V_per_m2": 16.1, "asymmetry": 0.06, "Vzz_axis": "at 81° to its shortest bond (to Sn)"}, "Sn1": {"Vzz_1e21_V_per_m2": 3.94, "asymmetry": 0.61}, "Sn2": {"Vzz_1e21_V_per_m2": -4.98, "asymmetry": 0.39}}}, "structure": {"cell": {"a": 12.286, "b": 4.366, "c": 11.688}, "sites": [["Y", "4c", 0.0532, 0.25, 0.131], ["Y", "4c", 0.2387, 0.25, 0.7924], ["Y", "4c", 0.3794, 0.25, 0.0471], ["Rh", "4c", 0.1276, 0.25, 0.3696], ["Sn", "4c", 0.0005, 0.25, 0.6905], ["Sn", "4c", 0.3123, 0.25, 0.4994]], "relaxed_in": "r²SCAN", "starting_structure": "a calculated one from the Alexandria database"}, "ground_state": {"method": "r²SCAN", "program": "dft", "energy_above_hull_meV_per_atom": 0, "magnetic_order": "ferromagnetic", "kind_of_order_is_decided_in_this_method": false}, "notes_on_the_results": {"notes": ["Among the atoms of Rh, Vzz lies along 2 different directions.", "By Löwdin's projections, Rh's d orbitals hold 8.47 electrons, and dxy + dx²−y² − (dxz + dyz)/2 − dz² is −0.05, with z along the axis of Vzz. These counts move charge from anions to cations, so they compare only between sites with like neighbours, and to about 0.03 electron. A positive imbalance makes Vzz more positive, but uneven p orbitals, which aren't counted, often outweigh it.", "At Y1, Y2, Y3, Sn1 and Sn2, a coarser mesh of k-points may change the gradient by up to a quarter, or by 0.04 × 10²¹ V/m² where it is small.", "The remaining notes are on the crystal's structure and ground state.", "The magnetic order is undecided, since the lowest states are too close to rank with confidence. DFT often gives a metal weak moments that the real one lacks, so this one's may not be real."]}, "run_times": {"this_property": ["r²SCAN single point with electric field gradients, 2 runs (24 atoms, spin-polarised): 74 s (144 k-points) and 1.9 min (320 k-points) on 16 vCPUs (AMD EPYC).", "r²SCAN single point (24 atoms, 144 k-points, spin-polarised): 4.7 min on 16 vCPUs (Intel Xeon).", "Together these used 2.1 vCPU-hours."]}}